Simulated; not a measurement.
{"formula": "Ir2Te3", "space_group": "R-3c", "property": "Mössbauer parameters", "of": {"nucleus": "193Ir"}, "method": {"name": "r²SCAN", "program": "dft", "known_error": "These runs use's own PAW data, which differ from the ground state's."}, "notes": ["Spin–orbit coupling is left out, which can move the gradients at and beside Ir and Te. In our tests it moved some heavy elements' by next to nothing, and Bi's in Bi₂Se₃ by over half."], "caution": "The crystal's structure or ground state is in some doubt; see the notes after the results.", "structure": {"cell": {"a": 6.757, "c": 17.682}, "sites": [["Ir", "12c", 0, 0, 0.1478], ["Te", "18e", 0.2965, 0, 0.25]], "relaxed_in": "r²SCAN", "starting_structure": "a calculated one from the Open Quantum Materials Database"}, "values": {"sites": {"Ir": {"isomer_shift_mm_per_s": -0.56, "quadrupole_splitting_mm_per_s": 0.68, "Vzz_1e21_V_per_m2": 4.38, "asymmetry": 0, "Vzz_axis": "along c"}}}, "ground_state": {"method": "r²SCAN", "program": "dft", "energy_above_hull_meV_per_atom": 55, "magnetic_order": "none"}, "notes_on_the_results": {"notes": ["The parameters are for atoms at rest. Velocities are for the γ ray of 73 keV. The splitting has the sign of eQVzz, for the ground level's tabulated quadrupole moment Q of +751 mb (Stone, IAEA, INDC(NDS)-0833, 2021).", "By Löwdin's projections in the DFT code, Ir's d orbitals hold 8.14 electrons, and dxy + dx²−y² − (dxz + dyz)/2 − dz² is +0.01, with z along the axis of Vzz. These counts move charge from anions to cations, so they compare only between sites with like neighbours, and to about 0.03 electron. A positive imbalance makes Vzz more positive, but uneven p orbitals, which aren't counted, often outweigh it.", "The isomer shift is against Ir metal, from the density at the nucleus by a straight line that is fitted to the measured shifts of 7 sites. So few sites make the known error itself unsure, and five of them are complex ions, which we calculated in salts of our own choice.", "The remaining notes are on the crystal's structure and ground state.", "Another structure of this formula, one built by analogy with a form of Ir₂S₃, in space group Pbcn, lies 7 meV per atom below the crystal.", "The ground state's bands, in r²SCAN, touch or overlap only slightly, and that functional can close a real gap.", "Spin–orbit coupling takes the ground state's density of states at the Fermi level from 0.05 to 0.08 per eV per atom."]}, "run_times": {"this_property": ["r²SCAN single point with electric field gradients (10 atoms, 12×12×12 k-mesh): 2.9 min on 4 vCPUs (Intel Xeon).", "r²SCAN single point with electric field gradients on a coarser k-mesh as a check (10 atoms, 1,024 k-points): 1.7 min on 4 vCPUs (Intel Xeon).", "r²SCAN single point (10 atoms, 432 k-points): 54 s on 4 vCPUs (Intel Xeon).", "Together these used 22 vCPU-minutes."]}}